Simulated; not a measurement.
{"formula": "Ag4In2Ga5", "space_group": "Immm", "property": "orbital make-up of the electronic states", "method": {"name": "r²SCAN, with Löwdin's projections of the states", "program": "our DFT code", "known_error": "In our tests on 61 crystals, our DFT code and VASP agreed within 0.05 eV on a centre and 1 point on a share nine times in ten, but another choice of orbitals often changes a share by 10 to 60% of itself, and typically moves a centre by 0.1 eV, or by 0.3 for an early metal's d and 0.7 for a metal's p."}, "notes": ["Our DFT code projects the states on free atoms' orbitals, made orthogonal by Löwdin's method, and our own script averages over energy, so counts and shares are approximate.", "A shell's centre is the mean energy of the middle 80% of its filled states, over all its element's atoms, and its marks are the means around their 10% and 90% points. Its count includes its share of the bonds, so a formally empty shell has one too.", "Energies are from the Fermi level, and states are counted down to −12 eV, or −17 for In 5s, In 5p, Ga 4s and Ga 4p. A shell may have gaps between its marks, so its centre is a mean and needn't be a level. Weight in a distant band can pull a mark far out, and the centre too.", "Densities of states are of both spins, and are converged to about 5%, except beside narrow peaks and in dips. Those at the Fermi level are averaged over about 0.1 eV, so beside a steep edge they take in its tail.", "The rest of the states lies in shells that aren't named, such as most elements' outer s, or in no orbital, as between the atoms. Most metals' empty p shells aren't projected on, so their neighbours' counts and shares take in part of that weight.", "These states are calculated without spin–orbit coupling, which would split In 5p."], "values": {"filled_shells": {"Ag 4d": {"electrons_per_atom": 9.7, "centre_eV": -5.45, "lower_mark_eV": -6.5, "upper_mark_eV": -4.2}, "In 5s": {"electrons_per_atom": 1.3, "centre_eV": -5.0, "lower_mark_eV": -8.5, "upper_mark_eV": -1.1}, "In 5p": {"electrons_per_atom": 1.9, "centre_eV": -3.71, "lower_mark_eV": -8.3, "upper_mark_eV": -0.7}, "Ga 4s": {"electrons_per_atom": 1.3, "centre_eV": -6.08, "lower_mark_eV": -9.6, "upper_mark_eV": -1.4}, "Ga 4p": {"electrons_per_atom": 2.1, "centre_eV": -3.7, "lower_mark_eV": -8.0, "upper_mark_eV": -0.6}}, "states_at_the_fermi_level_per_eV_per_atom": 0.3, "mean_states_per_eV_per_atom_in_ranges_from_the_fermi_level": {"−1.5 to 0 eV": 0.33, "−0.3 to 0 eV": 0.33, "0 to 0.3 eV": 0.28, "0 to 1.5 eV": 0.34}, "shares_at_the_fermi_level_percent": {"Ga 4p": 48, "In 5p": 15, "Ga 4s": 13, "In 5s": 8, "Ag 4d": 6, "the rest": 10}, "states_at_the_fermi_level_per_eV_per_atom_of_its_element": {"Ag 4d": 0.054, "In 5s": 0.14, "In 5p": 0.25, "Ga 4s": 0.086, "Ga 4p": 0.32}}, "structure": {"cell": {"a": 5.303, "b": 8.993, "c": 8.902}, "sites": [["Ag", "8l", 0, 0.304, 0.2739], ["In", "4i", 0, 0, 0.1748], ["Ga", "2b", 0, 0.5, 0.5], ["Ga", "8n", 0.2493, 0.3551, 0]], "relaxed_in": "r²SCAN", "starting_structure": "a calculated one from the Alexandria database"}, "ground_state": {"method": "r²SCAN", "program": "our DFT code", "energy_above_hull_meV_per_atom": 92, "magnetic_order": "none"}, "notes_on_the_results": {"notes": ["Within 1.5 eV of the Fermi level the density of states, per eV and atom and averaged over about 0.1 eV, is highest (0.43) at +0.90 eV. Within 1.5 eV of the Fermi level it is lowest (0.28) at +0.25 eV."]}, "run_times": {"this_property": ["Our DFT code, r²SCAN single point with density of states (11 atoms, 8×8×8 k-mesh, 15×15×15 k-mesh for the density of states): 84 s on 16 vCPUs (Intel Xeon)."]}}